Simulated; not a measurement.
{"material": "amorphous Al₆₂Ca₃₈ oxide", "family": "silicate glasses and oxynitrides", "design": {"base": "Al", "second": "Ca", "second_percent": 38, "third": null, "third_percent": 0, "fourth": null, "fourth_percent": 0, "nitrogen": 0}, "nominal_atomic_percent": {"Al": 26.84, "Ca": 16.45, "O": 56.71}, "method": "One cell of this glass, which learned potentials quenched from the melt and DFT then relaxed. One cell's values scatter about the glass's. Springs kept the hot anions from pairing. So fast a quench leaves more disorder than a real glass has, and the composition may really crystallise or unmix. VASP then calculated the cells in r²SCAN+rVV10 at one k-point, without spin. A cell counts as relaxed if no force is over 0.15 eV/Å. A learned potential proposes how the ions follow a strain or a field, and directions in which it slides are pinned. That can leave one cell's modulus a fifth too high. The moduli are Voigt's averages, an upper bound. Neighbours are counted within 1.32 times the cation's usual distance to its three nearest anions, and their means are over the cations. The mean bond length averages each kind of bond's median. The formation energy is from the elements' crystals and molecules, whose runs had their own cutoff and k-meshes, with no correction. The electrons' responses are plain r²SCAN's. The spectrum is of independent electrons on a finer mesh, with the empty bands raised by HSE06's shift. Tauc's line is fitted where α is 30,000 to 200,000 per cm, and no gap is given where it ends well below the cells' lowest transitions. The index is at 633 nm, from ε∞ in a finite field, with that spectrum's dispersion.", "check_against_measurements": {"summary": "Against measurements on dense films and bulk glasses of oxides and oxynitrides, this method's mean error, and its root-mean-square error in a change, were: density 1% low and 5% (45 cases); Young's modulus 18% low and 21% (29 cases); index 1% high and 3% (34 cases); dielectric constant κ 3% low and 37% (76 cases); Tauc gap 13% low and 23% (31 cases, and 1 with no value). Over amorphous materials of all sorts, they were 1% high and 2% for 50 bond lengths, and 1% high and 13% for 53 coordination numbers. No formation energy or thermal conductivity was compared.", "properties": {"density": {"bar": "met", "least_change_taken_as_resolved": "12%"}, "Young's modulus": {"bar": "missed, with an error in a change of 21% (23% among films), against a bar of 11% and 64% for predicting no change", "least_change_taken_as_resolved": "26%"}, "refractive index": {"bar": "missed, with an error in a change of 4.1% among films, against a bar of 3.5% and 19% for predicting no change", "least_change_taken_as_resolved": "7%"}, "dielectric constant κ": {"bar": "missed, with an error in a change of 37% (45% among films), against a bar of 15% and 90% for predicting no change", "least_change_taken_as_resolved": "57%"}, "Tauc gap": {"bar": "missed, with an error in a change of 23%, against a bar of 9% and 39% for predicting no change", "least_change_taken_as_resolved": "26%"}, "mean bond length": {"bar": "missed, with an error in a change of 2.7% among films, against a bar of 2% and 22% for predicting no change", "least_change_taken_as_resolved": "4%"}, "mean coordination number": {"bar": "missed, with an error in a change of 13% (15% among films), against a bar of 10% and 69% for predicting no change", "least_change_taken_as_resolved": "17%"}}}, "atoms_in_the_cell": {"Al": 26, "Ca": 16, "O": 55}, "density_g_per_cm3": 2.931, "youngs_modulus_gpa": 90.618, "mean_coordination": 5.0, "mean_bond_length_angstrom": 2.071, "formation_energy_ev_per_atom": -3.286, "bulk_modulus_gpa": 82.691, "shear_modulus_gpa": 34.394, "failures": [], "structure_from_the_learned_potential": {"cubic_cell_side_angstrom": 10.799, "positions_angstrom": {"Al": [[8.516, 10.671, 0.449], [7.52, 7.988, 7.306], [5.542, 6.75, 9.417], [3.433, 0.253, 1.825], [1.968, 8.622, 7.2], [9.868, 1.786, 9.41], [10.439, 6.661, 7.819], [3.47, 6.085, 0.951], [6.283, 3.429, 6.088], [3.661, 4.427, 6.447], [3.215, 0.057, 9.18], [6.349, 9.677, 9.419], [10.653, 3.078, 3.934], [7.294, 3.999, 3.461], [8.877, 0.448, 3.459], [7.316, 9.282, 4.898], [4.679, 9.565, 6.829], [1.372, 6.187, 4.98], [0.06, 4.613, 9.835], [1.889, 8.435, 2.531], [10.355, 8.343, 5.069], [6.537, 5.332, 0.999], [2.494, 5.788, 8.867], [7.719, 6.874, 3.275], [4.251, 1.597, 6.892], [9.798, 8.574, 2.344]], "Ca": [[0.345, 5.529, 1.998], [9.173, 3.134, 1.197], [6.117, 1.585, 1.1], [5.512, 8.41, 1.684], [5.17, 1.027, 4.141], [1.195, 2.716, 7.382], [9.146, 5.273, 5.476], [1.101, 0.31, 4.615], [1.364, 8.131, 10.265], [5.129, 6.822, 5.6], [10.057, 9.894, 8.188], [8.02, 4.448, 8.587], [2.704, 3.592, 3.723], [8.509, 7.272, 10.42], [2.078, 2.752, 0.737], [8.344, 1.49, 6.32]], "O": [[5.343, 4.811, 6.588], [3.003, 5.586, 5.282], [1.336, 7.692, 4.037], [7.677, 6.511, 1.61], [3.098, 1.499, 8.201], [6.029, 8.194, 10.318], [6.88, 3.762, 1.733], [10.007, 9.794, 3.625], [9.413, 7.321, 3.595], [8.592, 6.579, 7.532], [4.108, 0.136, 5.916], [8.386, 0.971, 1.858], [9.035, 3.885, 3.499], [0.434, 2.868, 9.892], [0.647, 9.348, 6.195], [6.297, 2.939, 4.377], [3.549, 1.913, 2.424], [6.907, 0.058, 10.551], [7.437, 0.133, 4.437], [6.212, 8.994, 6.197], [5.98, 1.917, 6.965], [2.727, 4.408, 7.889], [10.107, 1.356, 7.723], [9.884, 0.221, 10.23], [3.054, 7.762, 1.405], [0.437, 8.041, 1.55], [4.818, 10.116, 8.555], [3.139, 0.425, 0.088], [6.688, 8.218, 3.68], [6.631, 5.503, 10.052], [7.982, 3.671, 6.484], [1.457, 5.596, 10.267], [2.238, 10.131, 2.752], [9.768, 1.533, 4.432], [3.865, 6.324, 9.871], [7.111, 5.589, 4.268], [8.659, 9.069, 1.154], [2.013, 9.669, 8.653], [5.972, 7.17, 7.799], [10.499, 4.897, 8.146], [5.088, 10.576, 2.179], [0.463, 2.973, 2.257], [9.678, 5.157, 0.181], [0.511, 4.879, 4.217], [1.64, 7.05, 7.984], [7.783, 9.29, 8.47], [3.525, 8.328, 6.483], [0.006, 6.799, 6.019], [5.082, 6.045, 1.575], [3.74, 2.837, 5.746], [2.56, 4.841, 1.75], [10.285, 7.859, 9.127], [8.7, 8.694, 5.857], [8.456, 2.662, 9.876], [1.159, 2.505, 5.071]]}}, "structure_relaxed_by_dft": {"cubic_cell_side_angstrom": 10.799, "positions_angstrom": {"Al": [[8.502, 10.67, 0.456], [7.527, 7.99, 7.305], [5.539, 6.754, 9.416], [3.431, 0.252, 1.828], [1.968, 8.619, 7.196], [9.861, 1.783, 9.409], [10.447, 6.656, 7.82], [3.484, 6.091, 0.963], [6.283, 3.428, 6.085], [3.66, 4.428, 6.438], [3.215, 0.054, 9.178], [6.347, 9.68, 9.421], [10.652, 3.083, 3.932], [7.297, 3.994, 3.461], [8.878, 0.452, 3.46], [7.32, 9.281, 4.903], [4.68, 9.562, 6.826], [1.37, 6.191, 4.975], [0.054, 4.603, 9.831], [1.878, 8.443, 2.533], [10.356, 8.341, 5.067], [6.551, 5.334, 0.997], [2.496, 5.784, 8.869], [7.716, 6.87, 3.279], [4.248, 1.595, 6.889], [9.789, 8.572, 2.343]], "Ca": [[0.348, 5.525, 1.988], [9.166, 3.132, 1.198], [6.084, 1.597, 1.084], [5.53, 8.425, 1.693], [5.169, 1.025, 4.141], [1.182, 2.719, 7.381], [9.147, 5.276, 5.476], [1.1, 0.323, 4.62], [1.373, 8.118, 10.268], [5.147, 6.816, 5.597], [10.058, 9.893, 8.198], [8.011, 4.45, 8.579], [2.702, 3.594, 3.716], [8.518, 7.268, 10.408], [2.075, 2.751, 0.744], [8.348, 1.496, 6.321]], "O": [[5.344, 4.81, 6.58], [2.999, 5.585, 5.275], [1.317, 7.699, 4.036], [7.698, 6.504, 1.612], [3.093, 1.495, 8.196], [6.02, 8.198, 10.32], [6.877, 3.762, 1.733], [10.003, 9.794, 3.625], [9.409, 7.323, 3.601], [8.603, 6.581, 7.546], [4.104, 0.133, 5.913], [8.386, 0.973, 1.86], [9.036, 3.884, 3.495], [0.433, 2.862, 9.892], [0.641, 9.347, 6.2], [6.31, 2.925, 4.376], [3.551, 1.919, 2.417], [6.893, 0.064, 10.558], [7.444, 0.133, 4.444], [6.218, 9.001, 6.205], [5.977, 1.918, 6.97], [2.732, 4.406, 7.886], [10.104, 1.356, 7.721], [9.867, 0.222, 10.231], [3.053, 7.767, 1.417], [0.43, 8.039, 1.547], [4.817, 10.114, 8.551], [3.149, 0.424, 0.087], [6.686, 8.214, 3.687], [6.632, 5.509, 10.05], [7.985, 3.674, 6.476], [1.447, 5.591, 10.26], [2.223, 10.143, 2.753], [9.776, 1.536, 4.43], [3.864, 6.322, 9.88], [7.108, 5.583, 4.272], [8.644, 9.065, 1.154], [2.016, 9.664, 8.652], [5.982, 7.165, 7.798], [10.502, 4.886, 8.138], [5.086, 10.579, 2.188], [0.463, 2.978, 2.25], [9.675, 5.153, 0.18], [0.508, 4.882, 4.214], [1.64, 7.047, 7.988], [7.787, 9.288, 8.481], [3.525, 8.323, 6.481], [0.012, 6.801, 6.023], [5.099, 6.055, 1.574], [3.755, 2.837, 5.734], [2.566, 4.841, 1.745], [10.297, 7.855, 9.13], [8.698, 8.676, 5.859], [8.457, 2.674, 9.873], [1.16, 2.518, 5.077]]}}, "run_times": ["melt and quench on the learned potential PET-MAD-S 1.6 (with VASP's single points, to correct its pressure), 6 runs (97 atoms): 6,050 to 8,283 s each on 4 vCPUs (AMD EPYC).", "r²SCAN+rVV10 relaxation in VASP, 6 runs (97 atoms): 185 to 441 s each on 16 vCPUs (AMD EPYC, Intel Xeon).", "r²SCAN response to a field in VASP, 4 runs (97 atoms): 1,185 to 2,096 s each on 16 vCPUs (AMD EPYC).", "r²SCAN+rVV10 force constants in VASP, 4 runs (97 atoms): 471 to 804 s each on 16 vCPUs (AMD EPYC, Intel Xeon).", "r²SCAN+rVV10 elastic constants in VASP, 6 runs (97 atoms): 607 to 1,052 s each on 16 vCPUs (AMD EPYC, Intel Xeon).", "HSE06 levels in VASP, 4 runs (97 atoms): 107 to 875 s each on 16 vCPUs (AMD EPYC, Intel Xeon).", "r²SCAN optical spectrum in VASP, 4 runs (97 atoms): 523 to 925 s each on 16 vCPUs (AMD EPYC)."]}